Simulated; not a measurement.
{"formula": "SnS2", "space_group": "Fd-3m", "property": "electric field gradients and quadrupole couplings", "method": {"name": "r²SCAN", "program": "dft", "known_error": "In our tests on 74 crystals, 83 quadrupole couplings of various elements lay typically 10% from the measured ones, and within 25% four times in five, though small ones can be far off."}, "notes": ["The gradients are for atoms at rest. Vzz is the tensor's principal value of largest size. A coupling is the size of eQVzz/h, for the isotope's tabulated quadrupole moment Q (Stone, IAEA, INDC(NDS)-0833, 2021).", "Spin–orbit coupling is left out, which can move the gradients at and beside Sn. In our tests it moved some heavy elements' by next to nothing, and Bi's in Bi₂Se₃ by over half.", "The remaining notes are on the crystal's structure and ground state.", "The gap in r²SCAN is typically 20 to 30% too narrow, by our tests."], "structure": {"origin_choice": 2, "cell": {"a": 10.44}, "sites": [["Sn", "16c", 0, 0, 0], ["S", "32e", 0.2469, 0.2469, 0.2469]], "relaxed_in": "r²SCAN", "starting_structure": "a calculated one from the Materials Project"}, "values": {"sites": {"Sn": {"Vzz_1e21_V_per_m2": -1.36, "asymmetry": 0.0}, "S": {"Vzz_1e21_V_per_m2": -6.07, "asymmetry": 0.0, "Vzz_axis": "along ⟨111⟩", "isotope": "33S", "quadrupole_coupling_size_MHz": 10.2, "highest_NQR_line_MHz": 5.09}}}, "ground_state": {"method": "r²SCAN", "program": "dft", "energy_above_hull_meV_per_atom": 0, "magnetic_order": "none"}, "notes_on_the_results": {"notes": ["By Löwdin's projections, S's p orbital along the axis of Vzz holds 1.64 electrons, and the two across it 1.46 each on average. These counts move charge from anions to cations, so they compare only between sites with like neighbours, and to about 0.03 electron. So small an imbalance says little about the gradient."]}, "run_times": {"this_property": ["r²SCAN single point with electric field gradients (12 atoms, 5×5×5 k-mesh): 6 s on 4 vCPUs (Intel Xeon).", "r²SCAN single point (12 atoms, 5×5×5 k-mesh): 6 s on 4 vCPUs (Intel Xeon).", "Together these used 48 vCPU-seconds."]}}